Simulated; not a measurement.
{"formula": "Y2(CN2)3", "space_group": "C2/m", "property": "effective masses", "method": {"name": "r²SCAN without spin–orbit coupling or phonons, as the bare bands' conductivity masses, averaged over each edge's carriers at 300 K", "program": "The DFT code and BoltzTraP2 26.3.1", "known_error": "In our tests against HSE06 with spin–orbit coupling, r²SCAN's mean masses were 8% off for the electrons of 12 semiconductors and 13% off for the holes of nine, which were mostly too light."}, "notes": ["A carrier's mass is the harmonic mean over directions.", "The distance to the next band is the least at one k-point, among the states within 0.1 eV of the edge.", "Coordinates of k are in the reciprocal axes of the conventional cell.", "The remaining notes are on the crystal's structure and ground state.", "The gap in r²SCAN is typically 20 to 30% too narrow, by our tests."], "values": {"electron_mass_mₑ": 0.83, "electron_masses_by_direction_mₑ": {"at 3° from c": 0.32, "along b": 2.4, "at 3° from the normal to the bc plane": 9.5}, "electron_density_of_states_mass_mₑ": 2.8, "effective_density_of_conduction_states_at_300_K_per_cm3": 1.1e+20, "conduction_bottom_at": "near k = (0.95, 0.45, 0)", "distance_to_the_next_conduction_band_eV": 1.11, "hole_mass_mₑ": 1.9, "hole_masses_by_direction_mₑ": {"at 2° from the normal to the ab plane": 0.81, "along b": 3.4, "at 2° from a": 18}, "hole_density_of_states_mass_mₑ": 3.4, "effective_density_of_valence_states_at_300_K_per_cm3": 1.6e+20, "valence_top_at": "zone-boundary point k = (1, 0, 0)", "distance_to_the_next_valence_band_eV": 0.45}, "structure": {"cell": {"a": 14.299, "b": 3.779, "c": 5.219, "beta": 95.94}, "sites": [["Y", "4i", 0.1342, 0, 0.5704], ["C", "2a", 0, 0, 0], ["C", "4i", 0.3284, 0, 0.9057], ["N", "4i", 0.0119, 0, 0.2354], ["N", "4i", 0.31, 0, 0.6682], ["N", "4i", 0.3434, 0, 0.1376]], "relaxed_in": "r²SCAN", "starting_structure": "a calculated one from the Materials Cloud three-dimensional crystals database, as copied in the data set Massive Atomic Diversity"}, "ground_state": {"method": "r²SCAN", "program": "dft", "energy_above_hull_meV_per_atom": 0, "magnetic_order": "none"}, "run_times": {"this_property": ["r²SCAN single point with band energies, 2 runs (11 atoms, 72 k-points): 5 s (bands at 1 k-point) and 13 s (bands at 104 k-points) on 4 vCPUs.", "r²SCAN single point with band energies, 4 runs (11 atoms, 72 k-points): from 4 s (bands at 290 k-points) to 8 s (bands at 320 k-points) on 16 vCPUs, summing to 21 s.", "BoltzTraP2, band interpolation and Boltzmann transport (11 atoms, 3 bands, 615 irreducible k-points): 7 s on 4 vCPUs (AMD EPYC).", "Together these used 7.3 vCPU-minutes."]}}